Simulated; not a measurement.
{"formula": "As2Te2S", "space_group": "P-1", "property": "band gap under pressure", "method": {"name": "r²SCAN+rVV10, from cells of slightly less and more volume with the shape and atoms relaxed, at 0 K", "program": "dft", "known_error": "In our tests of r²SCAN on nine mostly stiff crystals without moments, the gap's dE/d ln V was on average 1.0 eV from the measured one and its dE/dP 7 meV per GPa, though a soft crystal's error per GPa can be many times that."}, "notes": ["Its molecules, chains or layers are only weakly bound to one another, so the modulus, and any slope per GPa, is rough.", "The slopes leave out spin–orbit coupling, which can change them."], "caution": "The crystal's structure or ground state is in some doubt; see the notes after the results.", "structure": {"cell": {"a": 6.094, "b": 6.685, "c": 7.64, "alpha": 80.08, "beta": 79.14, "gamma": 77.26}, "sites": [["As", "2i", 0.0673, 0.2429, 0.2349], ["As", "2i", 0.3547, 0.7342, 0.1245], ["Te", "2i", 0.2194, 0.2193, 0.8892], ["Te", "2i", 0.399, 0.3708, 0.3314], ["S", "2i", 0.2, 0.9068, 0.361]], "relaxed_in": "r²SCAN+rVV10", "starting_structure": "a calculated one from the Alexandria database"}, "values": {"gap_slope_with_pressure_meV_per_GPa": -180, "gap_slope_with_log_volume_eV": 3.14, "least_direct_gap_slope_with_log_volume_eV": 2.74, "hydrostatic_bulk_modulus_GPa": 17.5}, "ground_state": {"method": "r²SCAN+rVV10", "program": "dft", "energy_above_hull_meV_per_atom": 59, "band_gap_eV": 0.43, "band_gap_with_spin_orbit_eV": 0.42, "magnetic_order": "none"}, "notes_on_the_results": {"notes": ["With 2% less and more volume (steps of 0.02 in ln V), and the shape and atoms relaxed, the pressure changes by +0.37 and −0.33 GPa, which is a bulk modulus of 17.5 GPa. Each 1% of volume changes a by 0.34%, b by 0.15% and c by 0.48%, and the angles too.", "The r²SCAN+rVV10 gap changes by −64 meV when squeezed and by +62 meV when stretched, so dE/d ln V is 3.14 eV and dE/dP is −179.7 meV per GPa.", "The least direct gap changes by −57 meV when squeezed and by +53 meV when stretched, so its dE/d ln V is 2.74 eV and its dE/dP is −156.9 meV per GPa.", "The remaining notes are on the crystal's structure and ground state.", "The crystal's relaxation moved far from the starting structure.", "Another structure of this formula, one built by analogy with a form of Bi₂Te₂S, in space group R-3m, whose strongest bonds, judged by their lengths, form layers, lies 28 meV per atom below the crystal.", "In r²SCAN+rVV10, a gap as narrow as this crystal's is often half the real one, or less."]}, "run_times": {"this_property": ["r²SCAN+rVV10 relaxation in a fixed cell, 11 runs (10 atoms, 144 k-points): from 24 s (3 steps) to 1.7 min (6 steps) on 16 vCPUs (AMD EPYC), summing to 7.9 min.", "r²SCAN+rVV10 single point with band energies, 3 runs (10 atoms, 80 k-points): from 10 s (bands at 77 k-points) to 22 s (bands at 66 k-points) on 16 vCPUs (AMD EPYC), summing to 43 s.", "Together these used 2.3 vCPU-hours."]}}